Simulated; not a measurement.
{"formula": "SrMnAsF", "space_group": "P4/nmm", "property": "electronic permittivity and Born charges", "method": {"name": "HSE06 perturbation theory, with the ions held, on the structure from r²SCAN, in its magnetic order", "program": "dft", "known_error": "In our tests of HSE06 on 15 magnetic insulators, beside four in which it gave no value or didn't finish, the electronic permittivity was typically 6% from the measured one, and no crystal's mean error was much over 10%, except in two compounds of Eu, whose values were 20 and 51% too high."}, "notes": ["The indices and the reflectance, at normal incidence, hold well below the gap and above the vibrations, and the polarisability is by Clausius and Mossotti's relation. A single permittivity is a mean over directions, and the single index and the reflectance follow from the mean electronic permittivity. The principal indices are listed lowest first, and the birefringence is their spread.", "Tensors have x along a and y in the plane of a and b, and a Born tensor is that of the atom at its site's listed position, with a row for each direction of the field.", "The structure's stability wasn't tested in HSE06.", "The remaining notes are on the crystal's structure and ground state.", "r²SCAN can choose the wrong magnetic order, or give one to a crystal that really has none."], "caution": "Some of these results are doubtful; see the notes after them.", "values": {"electronic_permittivity": 6.14, "refractive_index": 2.48, "principal_refractive_indices": [2.075, 2.657, 2.657], "birefringence": 0.582, "reflectance_below_the_gap": 0.181, "electronic_polarisability_Å3_per_formula_unit": 11.7, "electronic_permittivity_tensor": [[7.06, 0, 0], [0, 7.06, 0], [0, 0, 4.31]], "born_charges_e": [{"site": "Sr", "mean": 2.86, "tensor": [[2.6, 0, 0], [0, 2.6, 0], [0, 0, 3.37]]}, {"site": "Mn", "mean": 1.02, "tensor": [[1.4, 0, 0], [0, 1.4, 0], [0, 0, 0.25]]}, {"site": "As", "mean": -2.17, "tensor": [[-2.64, 0, 0], [0, -2.64, 0], [0, 0, -1.24]]}, {"site": "F", "mean": -1.7, "tensor": [[-1.36, 0, 0], [0, -1.36, 0], [0, 0, -2.38]]}]}, "structure": {"origin_choice": 2, "cell": {"a": 4.129, "c": 9.104}, "sites": [["Sr", "2c", 0.25, 0.25, 0.3485], ["Mn", "2a", 0.75, 0.25, 0], ["As", "2c", 0.25, 0.25, 0.835], ["F", "2b", 0.75, 0.25, 0.5]], "relaxed_in": "r²SCAN", "starting_structure": "a calculated one from the Open Quantum Materials Database"}, "ground_state": {"method": "r²SCAN", "program": "dft", "energy_above_hull_meV_per_atom": 0, "magnetic_order": "antiferromagnetic"}, "notes_on_the_results": {"notes": ["Where the gap without exact exchange is narrow or closed, as it is here, HSE06's electronic permittivity can be far off.", "The remaining notes are on the crystal's structure and ground state.", "Without a U, the gap in r²SCAN of a compound with moments on an open d shell can be several times too narrow."]}, "run_times": {"this_property": ["HSE06 single point (8 atoms, 64 k-points, spin-polarised): 66 s on 16 vCPUs (Intel Xeon).", "HSE06 DFPT permittivity and Born charges with their ground state (8 atoms, 64 k-points, further k-points of its own for the field's response, spin-polarised): 9.0 min on 32 vCPUs (Intel Xeon).", "Together these used 5.1 vCPU-hours."]}}